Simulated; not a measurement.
{"formula": "Gd2IrO6", "space_group": "P2_12_12_1", "property": "lattice thermal conductivity", "of": {"temperature_K": 600}, "method": {"name": "the phonons' Boltzmann equation with three-phonon, four-phonon and isotope scattering but none by spins, and wave-like tunnelling between branches, on forces from r²SCAN", "program": "The DFT code, phono3py 4.13 and FourPhonon 1.3, with our own scripts for the force constants", "known_error": "In our test of r²SCAN near 300 K on 44 crystals that are bonded in three dimensions, it lay typically 13% above single crystals' measured values and 50% above polycrystals', and one in ten was off by a factor of 2. None of those was a metal or a magnet, or held hydrogen."}, "notes": ["The crystal is taken as perfectly ordered, and any mixing of its elements on one kind of site, as in a solid solution, would usually lower the conductivity, and greatly if their masses differ widely.", "The conductivity is a mean over directions, for the perfect lattice as it is at 0 K, whether or not that survives to this temperature.", "The force constants were fitted to the forces in 36 randomly displaced supercells, with Born charges found by perturbation theory with PBEsol+U, on the crystal as relaxed in that, with a U of 2.5 eV on Ir.", "The strongest bonds set the cubic forces' share, which says little of a loosely held atom.", "The carriers' medians are weighted by the heat that each mode carries, and that of the free path needn't be the product of the other two. These medians follow whichever modes still carry the heat, so more scattering can raise them.", "Branches are counted from the lowest at each wavevector.", "The phonons' mesh has 175 wavevectors, and a listed mode's share of the heat is that of all its equivalent wavevectors together. The modes nearest Γ also stand for the longer waves that the mesh misses, so their shares, and those of the lowest frequencies, depend on the mesh.", "Tunnelling between branches is in the conductivity, and is left out of the shares of the heat and of the medians.", "An element's sites are numbered in the order in which the structure lists them.", "The heat capacity and the diffusivity too are the vibrations' alone.", "Wavevectors q are in the reciprocal axes of the conventional cell.", "The values leave out spin–orbit coupling.", "The remaining notes are on the crystal's structure and ground state.", "With spin–orbit coupling a gap in r²SCAN is usually too narrow, so it needn't be nearer the real one than the gap without.", "The magnetic orders were compared without spin–orbit coupling, which is strong on Ir, and can change which is lowest.", "r²SCAN can choose the wrong magnetic order, or give one to a crystal that really has none."], "caution": "The crystal's structure or ground state is in some doubt; see the notes after the results.", "structure": {"cell": {"a": 5.303, "b": 9.189, "c": 9.9}, "sites": [["Gd", "4a", 0.0232, 0.1022, 0.4652], ["Gd", "4a", 0.0379, 0.2183, 0.8689], ["Ir", "4a", 0.0447, 0.4962, 0.3534], ["O", "4a", 0.0703, 0.8477, 0.0232], ["O", "4a", 0.1597, 0.941, 0.2928], ["O", "4a", 0.1763, 0.6338, 0.8185], ["O", "4a", 0.1846, 0.6404, 0.2374], ["O", "4a", 0.2303, 0.1122, 0.0705], ["O", "4a", 0.2499, 0.589, 0.4956]], "relaxed_in": "r²SCAN", "starting_structure": "a guess, made by putting other elements into another crystal's structure, and relaxing or resizing it with learned potentials"}, "values": {"conductivity_W_per_m_K": 2.0, "conductivity_by_axis_W_per_m_K": {"a": 2.1, "b": 2.1, "c": 1.9}, "isotopically_pure_conductivity_W_per_m_K": 2.0, "conductivity_in_100_nm_grains_W_per_m_K": 1.6, "conductivity_by_axis_within_one_100_nm_grain_W_per_m_K": {"a": 1.6, "b": 1.6, "c": 1.5}, "frequency_below_which_heat_is_carried_in_100_nm_grains_cm-1": {"50%": 47, "90%": 119}, "percent_of_heat_by_the_lowest_three_branches_in_100_nm_grains": 71, "lattice_thermal_diffusivity_mm2_per_s": 0.71, "isochoric_heat_capacity_MJ_per_m3_K": 2.88, "heat_carriers": {"median_free_path_nm": 30, "median_speed_km_per_s": 2.4, "median_lifetime_ps": 11, "percent_of_heat_capacity_that_carries_half_the_heat": 0.35}, "frequency_below_which_heat_is_carried_cm-1": {"50%": 43, "90%": 96}, "percent_of_heat_by_frequency_cm-1": {"0 to 40": 45, "40 to 60": 33, "60 to 80": 9, "80 to 100": 3, "100 to 120": 2, "120 to 140": 2, "140 to 160": 1, "over 160": 4}, "percent_of_heat_by_branch": {"1": 30, "2": 24, "3": 25, "4": 3, "5": 3, "6": 2, "7 to 108": 14}, "modes_that_carry_the_most_heat": [{"branch": 3, "at": "q = (0, 1/5, 0)", "equivalent_wavevectors": 2, "frequency_cm-1": 37, "speed_km_per_s": 4.9, "lifetime_ps": 21, "percent_of_heat": 5.2}, {"branch": 3, "at": "q = (1/7, 0, 0)", "equivalent_wavevectors": 2, "frequency_cm-1": 45, "speed_km_per_s": 4.8, "lifetime_ps": 16, "percent_of_heat": 5.0}, {"branch": 3, "at": "q = (0, 0, 1/5)", "equivalent_wavevectors": 2, "frequency_cm-1": 33, "speed_km_per_s": 4.7, "lifetime_ps": 21, "percent_of_heat": 4.2}, {"branch": 1, "at": "q = (0, 1/5, 1/5)", "equivalent_wavevectors": 4, "frequency_cm-1": 26, "speed_km_per_s": 2.6, "lifetime_ps": 29, "percent_of_heat": 3.5}, {"branch": 3, "at": "q = (0, 1/5, 1/5)", "equivalent_wavevectors": 4, "frequency_cm-1": 48, "speed_km_per_s": 4.4, "lifetime_ps": 9.2, "percent_of_heat": 3.2}, {"branch": 1, "at": "q = (1/7, 1/5, 1/5)", "equivalent_wavevectors": 8, "frequency_cm-1": 32, "speed_km_per_s": 2.2, "lifetime_ps": 18, "percent_of_heat": 3.1}, {"branch": 1, "at": "q = (1/7, 0, 1/5)", "equivalent_wavevectors": 4, "frequency_cm-1": 28, "speed_km_per_s": 2.3, "lifetime_ps": 26, "percent_of_heat": 2.9}, {"branch": 2, "at": "q = (1/7, 1/5, 1/5)", "equivalent_wavevectors": 8, "frequency_cm-1": 35, "speed_km_per_s": 2.5, "lifetime_ps": 13, "percent_of_heat": 2.9}], "heat_capacity_weighted_anharmonic_linewidth_percent_of_frequency": 3.9, "cubic_forces_at_classical_thermal_displacements_percent_of_harmonic": 22, "four_phonon_percent_of_heat_carrying_phonons_scattering": 7, "tunnelling_percent_of_conductivity": 22}, "ground_state": {"method": "r²SCAN", "program": "dft", "energy_above_hull_meV_per_atom": 0, "magnetic_order": "antiferromagnetic"}, "notes_on_the_results": {"notes": ["The forces are those of the antiferromagnetic state that was calculated, at 0 K. Its spins then have less symmetry than the crystal, so the fit averages the force constants over their domains, and misses the harmonic forces by 0.4%. Heat that the spins carry is left out, and so is their scattering of phonons. That scattering would lower the lattice's part, above all where the spins are disordered. In our test at 300 K, MnF₂, MnO and MnTe, and NiO and Fe₂O₃ with a U, came out at 0.7 to 1.4 times their measured conductivities, but Cr₂O₃ at 3.4 times.", "The conductivity would be 6% higher without four-phonon scattering, and unchanged in the relaxation-time approximation.", "Our own correction for the longest sound waves, which phono3py's mesh samples poorly, gives 15% of the conductivity.", "The grains' walls are taken to scatter every phonon. The conductivity in grains includes 0.45 W/(m K) of tunnelling, which was calculated again with the walls' scattering added to the modes' widths. The values by axis within one grain include tunnelling.", "Tunnelling isn't calculated again for the mean values without four-phonon scattering and with one isotope of each element, but is held at 0.45 W/(m K).", "By the fitted force constants, the lowest optical mode at Γ is 63 cm⁻¹, moving the atoms mostly along c, with 47% of its kinetic energy on Gd (35% on Gd1 and 11% on Gd2), 37% on Ir and 16% on O; and the lowest mode of the waves that double the cell, at q = (0, 0, 1/2), is 40 cm⁻¹, moving the atoms mostly along b, with 56% of its kinetic energy on Gd (29% on Gd1 and 27% on Gd2), 30% on Ir and 14% on O. A mode can be low because its atoms are heavy, so these shares needn't show which atom is held most loosely.", "A separate calculation of its harmonic spectrum, by frozen waves, found no imaginary mode at its own wavevectors.", "The remaining notes are on the crystal's structure and ground state.", "The ground state's band edges weren't searched for again with spin–orbit coupling, so its gap with that may be too wide.", "Without a U, the gap in r²SCAN of a compound with moments on an open d shell can be several times too narrow."]}, "run_times": {"this_property": ["Drawing of randomly displaced supercells: 9 s on 4 vCPUs (AMD EPYC).", "r²SCAN single point, 38 runs (spin-polarised): from 2.9 min (216 atoms, 4 k-points) to 11 min (216 atoms, 12 k-points) on 16 vCPUs (AMD EPYC), summing to 3.4 h.", "r²SCAN single point, 2 runs (360 atoms, 2×2×2 k-mesh, spin-polarised): 15 to 19 min each on 32 vCPUs (Intel Xeon).", "PBEsol+U single point, 3 runs (72 atoms, spin-polarised): from 41 s (12 k-points) to 2.0 min (64 k-points) on 16 vCPUs (AMD EPYC), summing to 4.4 min.", "PBEsol+U relaxation (72 atoms, 24 k-points, spin-polarised, 7 steps): 2.2 min on 16 vCPUs (AMD EPYC).", "PBEsol+U single point with band energies, 2 runs (72 atoms, 48 k-points, spin-polarised): 4.7 min (bands at 46 k-points) and 5.6 min (bands at 75 k-points) on 16 vCPUs (AMD EPYC).", "PBEsol+U DFPT permittivity and Born charges with their ground state (72 atoms, 36 k-points, further k-points of its own for the field's response, spin-polarised): 17 min on 16 vCPUs (AMD EPYC).", "phono3py and FourPhonon, phonon Boltzmann transport with three-phonon scattering and randomly sampled four-phonon processes, after a fit of force constants to given forces (36 atoms, 175 three-phonon q-points): 11 min on 16 vCPUs (AMD EPYC).", "Together these used 85 vCPU-hours."]}}